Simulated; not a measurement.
{"material": "Cmcm ZrSi₂(021) on I4₁/amd MoB(001)", "family": "joints between two conductors", "design": {"substrate": "MoB", "film": "ZrSi2", "fit": 1}, "method": "One abrupt interface between two stoichiometric slabs in vacuum, at 0 K, with the film strained to the substrate. Each crystal was relaxed beforehand in r²SCAN+rVV10 in VASP. The learned potential PET-MAD ranked its faces and endings, and with D3 chose the arrangement, and but for a ferromagnet set the film's thinning and inner displacements and each slab's far face, which DFT holds as they are. r²SCAN+rVV10 in our DFT code (PAW, 480 eV, dipole correction) relaxed up to 6 Å on each side of the interface, and the same atoms of each slab alone, for up to three pairs of endings. The values are those of the pair with the highest work of separation less what its two cuts cost in the potential.", "check_against_measurements": {"summary": "The works were compared with published values for 30 pairs. The 6 pairs of solid elements, whose values rest on estimated surface energies, were 0.27 J/m² off (root mean square), but the 24 of a metal on a carbide, nitride or boride, mostly measured as liquid drops and then raised by 28% (the median by which the solid metals' calculated surface energies exceed their liquids' measured surface tensions), were 1.3 J/m² too high on average, and their differences hardly beat predicting none (1.15 against 1.26 J/m²). The work functions of 41 faces, nearly all of elements, were 0.31 eV off, and 0.11 eV too low on average. Works between other compounds, and the distance, are unchecked. About a fifth of the library was added after this comparison: most of its magnets, ordered alloys and semimetals, every crystal of over 24 atoms, and those with Pr, Nd or a noble gas.", "properties": {"work of separation": {"bar": "missed, with an error in a change of 1.18 J/m², against a bar of 0.45 and 1.44 for predicting no change", "least_change_taken_as_resolved": "1.45 J/m²"}, "contact potential": {"bar": "missed, with an error in a change of 0.41 eV, against a bar of 0.30 and 0.82 for predicting no change", "least_change_taken_as_resolved": "0.45 eV"}}}, "warnings": ["Nothing tests whether the two crystals would react, or whether this interface could be grown. Other faces, endings or oxygen contents can give very different values."], "substrate": {"formula": "MoB", "space_group": "I4_1/amd", "lattice_lengths_A": [3.115, 3.115, 16.951], "face": "(001)", "cells_in_the_ending": 1, "outer_planes_before_relaxing": "B, Mo at 0.7 Å, Mo at 2.5 Å", "bare_work_function_eV": 4.66}, "film": {"formula": "ZrSi2", "space_group": "Cmcm", "lattice_lengths_A": [3.682, 14.811, 3.664], "face": "(021)", "cells_in_the_ending": 1, "outer_planes_before_relaxing": "Si, Si at 0.3 Å, Zr₂ at 1.2 Å, Si at 2.0 Å", "bare_work_function_eV": 4.93}, "fit": "3 cells of ZrSi₂(021) on 10 of MoB(001), with [11-2] along [110], in 97.0 Å² and 192 atoms; the film is strained by +4.8% and +1.4% in the plane and −1.1% along its normal", "values": {"work_of_separation_J_per_m2": 3.14, "shortest_distance_across_A": 1.89, "contact_potential_eV": 0.27}, "standard_errors": {}, "definitions": {"work_of_separation_J_per_m2": "The energy to part the interface into two relaxed slabs, with the film still strained.", "shortest_distance_across_A": "The shortest distance between an atom of the substrate and one of the film.", "contact_potential_eV": "The film's work function less the substrate's, on the bare faces that join."}, "search": ["the learned potential PET-MAD, with D3's dispersion, relaxed 32 placings, and has a work of separation of 3.44 J/m² for this one", "MoB ends, before relaxing and in one cell of its face, in B, Mo at 0.7 Å, Mo at 2.5 Å", "ZrSi₂ ends, before relaxing and in one cell of its face, in Si, Si at 0.3 Å, Zr₂ at 1.2 Å, Si at 2.0 Å"], "other_endings": [], "bonding": "shortest distance across 1.89 Å (Si–B, the film's atom first); contacts within 1.17 times their covalent radii and 0.7 Å of both atoms' shortest: Si–B 5.2 per nm² at 1.89–2.16 Å, Si–Mo 8.2 per nm² at 2.45–2.63 Å, Zr–B 6.2 per nm² at 2.50–2.91 Å, Zr–Mo 4.1 per nm² at 3.09–3.22 Å", "structure": {"cell_A": [[-6.23, 6.23, 0.0], [-9.345, -6.23, 0.0], [0.0, 0.0, 38.4]], "symbols": "B Mo Mo B B Mo Mo B B Mo Mo B B Mo Mo B B Mo Mo B B Mo Mo B B Mo Mo B B Mo Mo B B Mo Mo B B Mo Mo B B Mo Mo B B Mo Mo B B Mo Mo B B Mo Mo B B Mo Mo B B Mo Mo B B Mo Mo B B Mo Mo B B Mo Mo B B Mo Mo B B Mo Mo B B Mo Mo B B Mo Mo B B Mo Mo B B Mo Mo B B Mo Mo B B Mo Mo B B Mo Mo B B Mo Mo B B Mo Mo B Si Si Zr Zr Si Si Si Si Zr Zr Si Si Si Si Zr Zr Si Si Si Si Zr Zr Si Si Si Si Zr Zr Si Si Si Si Zr Zr Si Si Si Si Zr Zr Si Si Si Si Zr Zr Si Si Si Si Zr Zr Si Si Si Si Zr Zr Si Si Si Si Zr Zr Si Si Si Si Zr Zr Si Si", "substrate_atoms": 120, "positions_from_the_learned_potential_A": [[-10.9, 0.0, 6.95], [-9.35, 1.56, 7.28], [-10.9, -0.0, 9.18], [-9.35, 1.56, 9.81], [-10.9, 1.56, 10.89], [-9.35, 3.12, 11.58], [-10.91, 1.57, 13.36], [-9.34, 3.12, 14.09], [-12.46, 1.56, 15.11], [-10.89, 3.12, 15.81], [-12.47, 1.55, 17.69], [-4.74, -3.07, 18.12], [-7.79, -3.11, 6.95], [-6.23, -1.56, 7.28], [-7.79, -3.12, 9.18], [-6.23, -1.56, 9.81], [-7.79, -1.56, 10.89], [-6.23, 0.0, 11.58], [-7.79, -1.57, 13.33], [-6.21, -0.0, 14.02], [-9.35, -1.56, 15.07], [-7.8, 0.01, 15.64], [-9.34, -1.54, 17.72], [-7.84, 0.03, 17.66], [-7.79, 0.0, 6.95], [-6.23, 1.56, 7.28], [-7.79, -0.0, 9.18], [-6.23, 1.56, 9.81], [-7.79, 1.56, 10.89], [-6.23, 3.12, 11.58], [-7.79, 1.58, 13.34], [-6.24, 3.12, 14.07], [-9.36, 1.57, 15.08], [-7.79, 3.11, 15.83], [-9.38, 1.57, 17.81], [-7.85, 3.15, 18.21], [-7.79, 3.12, 6.95], [-6.23, 4.67, 7.28], [-7.79, 3.11, 9.18], [-6.23, 4.67, 9.81], [-7.79, 4.67, 10.89], [-9.35, -6.23, 11.58], [-7.79, 4.67, 13.38], [-6.23, 6.22, 14.1], [-3.11, -1.56, 15.14], [-1.53, -0.02, 15.85], [-3.18, -1.55, 17.65], [-1.55, 0.01, 18.26], [-4.67, -3.11, 6.95], [-3.12, -1.56, 7.28], [-4.67, -3.12, 9.18], [-3.12, -1.56, 9.81], [-4.67, -1.56, 10.89], [-3.12, 0.0, 11.58], [-4.66, -1.56, 13.37], [-3.11, -0.01, 14.1], [-6.23, -1.57, 15.09], [-4.7, 0.0, 15.79], [-6.3, -1.54, 17.72], [-4.68, 0.02, 18.12], [-4.67, 0.0, 6.95], [-3.12, 1.56, 7.28], [-4.67, -0.0, 9.18], [-3.12, 1.56, 9.81], [-4.67, 1.56, 10.89], [-12.46, -3.11, 11.58], [-4.66, 1.56, 13.36], [-3.11, 3.11, 14.08], [-6.24, 1.56, 15.07], [-4.69, 3.1, 15.79], [-6.3, 1.56, 17.72], [-4.65, 3.15, 18.09], [-4.67, 3.12, 6.95], [-12.46, -1.56, 7.28], [-4.67, 3.11, 9.18], [-12.46, -1.56, 9.81], [-4.67, 4.67, 10.89], [-12.46, 0.0, 11.58], [-14.02, -1.56, 13.38], [-12.46, 0.0, 14.09], [-6.23, 4.66, 15.12], [-14.02, 0.0, 15.84], [-6.23, 4.66, 17.75], [-13.96, -0.04, 18.3], [-1.56, 0.0, 6.95], [-9.35, -4.67, 7.28], [-1.56, -0.0, 9.18], [-9.35, -4.67, 9.81], [-1.56, 1.56, 10.89], [-9.35, -3.11, 11.58], [-1.55, 1.55, 13.38], [-9.35, -3.12, 14.06], [-3.11, 1.55, 15.11], [-10.88, -3.12, 15.79], [-3.08, 1.53, 17.58], [-10.88, -3.21, 18.1], [-10.9, -3.11, 6.95], [-9.35, -1.56, 7.28], [-10.9, -3.12, 9.18], [-9.35, -1.56, 9.81], [-10.9, -1.56, 10.89], [-9.35, 0.0, 11.58], [-10.91, -1.56, 13.36], [-9.38, 0.0, 14.02], [-12.46, -1.56, 15.11], [-10.9, 0.01, 15.81], [-12.46, -1.58, 17.56], [-10.93, -0.02, 18.18], [-14.02, 0.0, 6.95], [-12.46, 1.56, 7.28], [-14.02, -0.0, 9.18], [-12.46, 1.56, 9.81], [-7.79, -4.67, 10.89], [-6.23, -3.11, 11.58], [-7.79, -4.68, 13.37], [-6.22, -3.12, 14.08], [-9.34, -4.68, 15.13], [-7.79, -3.11, 15.77], [-9.3, -4.69, 17.66], [-7.8, -3.13, 18.01], [-4.19, -2.11, 31.45], [-8.25, 0.69, 30.98], [-6.75, -1.6, 30.37], [-10.96, 1.48, 30.22], [-9.42, -0.93, 29.56], [-4.29, -1.96, 29.15], [-9.32, 2.38, 28.22], [-7.36, -0.65, 27.8], [-5.85, -3.0, 27.15], [-10.01, 0.0, 26.91], [-5.38, -0.28, 26.24], [-9.65, 2.92, 25.89], [-8.44, 1.01, 24.94], [-6.48, -2.02, 24.6], [-11.17, 1.81, 23.92], [-6.0, 0.69, 23.69], [-4.49, -1.71, 23.04], [-8.72, 1.53, 22.63], [-7.51, -0.42, 21.78], [-5.55, -3.42, 21.39], [-10.22, 0.48, 20.65], [-5.08, -0.82, 20.45], [-9.67, 3.22, 19.82], [-7.66, -0.12, 19.53], [-7.3, -4.19, 31.45], [-11.36, -1.39, 30.98], [-9.87, -3.68, 30.37], [-14.07, -0.6, 30.22], [-12.54, -3.01, 29.56], [-7.4, -4.04, 29.15], [-12.43, 0.3, 28.22], [-10.48, -2.73, 27.8], [-8.96, -5.08, 27.15], [-13.13, -2.07, 26.91], [-8.5, -2.35, 26.24], [-12.76, 0.84, 25.89], [-11.55, -1.06, 24.94], [-9.59, -4.1, 24.6], [-14.3, -0.25, 23.92], [-9.12, -1.37, 23.68], [-7.58, -3.74, 23.04], [-11.9, -0.56, 22.6], [-10.62, -2.44, 21.73], [-8.73, -5.43, 21.38], [-13.57, -1.65, 20.53], [-8.16, -2.8, 20.42], [-12.97, 0.98, 20.03], [-11.02, -1.82, 19.54], [-1.07, -0.04, 31.45], [-5.13, 2.76, 30.98], [-3.64, 0.48, 30.37], [-7.84, 3.55, 30.22], [-6.31, 1.15, 29.56], [-1.17, 0.11, 29.15], [-6.2, 4.46, 28.22], [-4.25, 1.43, 27.8], [-2.73, -0.93, 27.15], [-6.9, 2.08, 26.91], [-2.27, 1.8, 26.24], [-6.53, 5.0, 25.89], [-5.32, 3.09, 24.94], [-3.36, 0.05, 24.6], [-8.06, 3.91, 23.93], [-2.89, 2.79, 23.67], [-1.38, 0.42, 23.04], [-5.62, 3.56, 22.63], [-4.38, 1.62, 21.76], [-2.47, -1.29, 21.42], [-7.12, 2.48, 20.6], [-1.93, 1.5, 20.43], [-6.84, 5.43, 19.97], [-4.56, 1.72, 19.52]], "relaxed_positions_A": [[-10.9, 0.0, 6.95], [-9.35, 1.56, 7.28], [-10.9, -0.0, 9.18], [-9.35, 1.56, 9.81], [-10.9, 1.56, 10.89], [-9.35, 3.12, 11.58], [-10.91, 1.57, 13.37], [-9.34, 3.12, 14.11], [-12.46, 1.56, 15.11], [-10.89, 3.11, 15.82], [-12.48, 1.55, 17.71], [-4.75, -3.09, 18.1], [-7.79, -3.11, 6.95], [-6.23, -1.56, 7.28], [-7.79, -3.12, 9.18], [-6.23, -1.56, 9.81], [-7.79, -1.56, 10.89], [-6.23, 0.0, 11.58], [-7.79, -1.57, 13.34], [-6.22, -0.0, 14.05], [-9.35, -1.56, 15.09], [-7.79, 0.01, 15.69], [-9.34, -1.55, 17.7], [-7.84, 0.04, 17.7], [-7.79, 0.0, 6.95], [-6.23, 1.56, 7.28], [-7.79, -0.0, 9.18], [-6.23, 1.56, 9.81], [-7.79, 1.56, 10.89], [-6.23, 3.12, 11.58], [-7.79, 1.58, 13.35], [-6.24, 3.12, 14.09], [-9.35, 1.57, 15.1], [-7.79, 3.11, 15.85], [-9.38, 1.57, 17.82], [-7.82, 3.16, 18.22], [-7.79, 3.12, 6.95], [-6.23, 4.67, 7.28], [-7.79, 3.11, 9.18], [-6.23, 4.67, 9.81], [-7.79, 4.67, 10.89], [-9.35, -6.23, 11.58], [-7.79, 4.67, 13.39], [-6.23, 6.23, 14.11], [-3.12, -1.56, 15.14], [-1.54, -0.01, 15.87], [-3.19, -1.55, 17.69], [-1.54, 0.02, 18.32], [-4.67, -3.11, 6.95], [-3.12, -1.56, 7.28], [-4.67, -3.12, 9.18], [-3.12, -1.56, 9.81], [-4.67, -1.56, 10.89], [-3.12, 0.0, 11.58], [-4.66, -1.56, 13.37], [-3.11, -0.0, 14.11], [-6.23, -1.57, 15.1], [-4.69, 0.01, 15.8], [-6.29, -1.53, 17.73], [-4.68, 0.01, 18.11], [-4.67, 0.0, 6.95], [-3.12, 1.56, 7.28], [-4.67, -0.0, 9.18], [-3.12, 1.56, 9.81], [-4.67, 1.56, 10.89], [-12.46, -3.11, 11.58], [-4.67, 1.56, 13.36], [-3.12, 3.11, 14.08], [-6.23, 1.56, 15.08], [-4.69, 3.1, 15.79], [-6.28, 1.57, 17.74], [-4.64, 3.16, 18.06], [-4.67, 3.12, 6.95], [-12.46, -1.56, 7.28], [-4.67, 3.11, 9.18], [-12.46, -1.56, 9.81], [-4.67, 4.67, 10.89], [-12.46, 0.0, 11.58], [-14.02, -1.55, 13.38], [-12.46, 0.0, 14.1], [-6.23, 4.67, 15.13], [-14.02, 0.01, 15.85], [-6.22, 4.68, 17.75], [-13.96, -0.04, 18.3], [-1.56, 0.0, 6.95], [-9.35, -4.67, 7.28], [-1.56, -0.0, 9.18], [-9.35, -4.67, 9.81], [-1.56, 1.56, 10.89], [-9.35, -3.11, 11.58], [-1.55, 1.54, 13.39], [-9.34, -3.12, 14.08], [-3.12, 1.55, 15.11], [-10.89, -3.12, 15.8], [-3.1, 1.53, 17.62], [-10.9, -3.19, 18.12], [-10.9, -3.11, 6.95], [-9.35, -1.56, 7.28], [-10.9, -3.12, 9.18], [-9.35, -1.56, 9.81], [-10.9, -1.56, 10.89], [-9.35, 0.0, 11.58], [-10.91, -1.56, 13.37], [-9.37, 0.01, 14.05], [-12.46, -1.56, 15.11], [-10.91, 0.02, 15.8], [-12.46, -1.58, 17.59], [-10.92, -0.02, 18.15], [-14.02, 0.0, 6.95], [-12.46, 1.56, 7.28], [-14.02, -0.0, 9.18], [-12.46, 1.56, 9.81], [-7.79, -4.67, 10.89], [-6.23, -3.11, 11.58], [-7.79, -4.68, 13.38], [-6.23, -3.11, 14.08], [-9.34, -4.68, 15.14], [-7.79, -3.12, 15.79], [-9.33, -4.67, 17.68], [-7.81, -3.13, 18.02], [-4.18, -2.11, 31.55], [-8.24, 0.69, 31.08], [-6.75, -1.59, 30.47], [-10.95, 1.48, 30.32], [-9.41, -0.92, 29.66], [-4.28, -1.96, 29.25], [-9.31, 2.39, 28.32], [-7.36, -0.64, 27.9], [-5.84, -3.0, 27.25], [-10.01, 0.01, 27.01], [-5.38, -0.27, 26.34], [-9.64, 2.93, 25.99], [-8.43, 1.02, 25.04], [-6.47, -2.02, 24.7], [-11.16, 1.84, 24.01], [-5.99, 0.68, 23.77], [-4.46, -1.7, 23.11], [-8.71, 1.52, 22.71], [-7.5, -0.43, 21.84], [-5.54, -3.39, 21.43], [-10.26, 0.49, 20.72], [-5.06, -0.78, 20.5], [-9.7, 3.23, 19.84], [-7.63, -0.15, 19.57], [-7.29, -4.18, 31.55], [-11.36, -1.38, 31.08], [-9.86, -3.67, 30.47], [-14.07, -0.59, 30.32], [-12.53, -3.0, 29.66], [-7.39, -4.03, 29.25], [-12.42, 0.31, 28.32], [-10.47, -2.72, 27.9], [-8.96, -5.07, 27.25], [-13.12, -2.07, 27.01], [-8.49, -2.35, 26.34], [-12.76, 0.85, 25.99], [-11.55, -1.06, 25.04], [-9.58, -4.09, 24.7], [-14.29, -0.22, 24.0], [-9.12, -1.37, 23.77], [-7.59, -3.72, 23.12], [-11.86, -0.56, 22.72], [-10.65, -2.45, 21.8], [-8.71, -5.43, 21.42], [-13.5, -1.61, 20.7], [-8.2, -2.81, 20.47], [-12.95, 1.05, 20.06], [-11.01, -1.82, 19.58], [-1.06, -0.03, 31.55], [-5.13, 2.77, 31.08], [-3.63, 0.48, 30.47], [-7.84, 3.56, 30.32], [-6.3, 1.15, 29.66], [-1.16, 0.12, 29.25], [-6.19, 4.46, 28.32], [-4.24, 1.43, 27.9], [-2.73, -0.92, 27.25], [-6.89, 2.09, 27.01], [-2.26, 1.81, 26.34], [-6.53, 5.0, 25.99], [-5.32, 3.1, 25.04], [-3.35, 0.06, 24.7], [-8.05, 3.92, 24.02], [-2.88, 2.78, 23.77], [-1.37, 0.41, 23.12], [-5.63, 3.58, 22.72], [-4.39, 1.65, 21.84], [-2.44, -1.31, 21.49], [-7.12, 2.48, 20.68], [-1.95, 1.46, 20.49], [-6.79, 5.39, 20.03], [-4.56, 1.83, 19.58]], "largest_force_eV_per_A": 0.062}, "run_times": ["structure search with the learned potential PET-MAD and D3 (192 atoms): 266 s on 16 vCPUs (AMD EPYC).", "r²SCAN+rVV10 relaxation of a slab in our DFT code, 3 runs (72 to 192 atoms): 45 to 266 s each on 16 vCPUs (AMD EPYC, Intel Xeon).", "r²SCAN+rVV10 single point of a slab in our DFT code (192 atoms): 331 s on 60 vCPUs (AMD EPYC).", "r²SCAN+rVV10 single point of a slab in our DFT code, 2 runs (72 to 120 atoms): 58 to 85 s each on 16 vCPUs (AMD EPYC)."]}